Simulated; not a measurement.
{"formula": "NaGeSbO5", "space_group": "C2/c", "property": "electric field gradients and quadrupole couplings", "method": {"name": "r²SCAN", "program": "dft", "known_error": "In our tests on 74 crystals, 83 quadrupole couplings of various elements lay typically 10% from the measured ones, and within 25% four times in five, though small ones can be far off."}, "notes": ["The gradients are for atoms at rest. Vzz is the tensor's principal value of largest size. A coupling is the size of eQVzz/h, for the isotope's tabulated quadrupole moment Q (Stone, IAEA, INDC(NDS)-0833, 2021). A site's number counts its element's sites in the structure's order.", "Spin–orbit coupling is left out, which can move the gradients at and beside Sb. In our tests it moved some heavy elements' by next to nothing, and Bi's in Bi₂Se₃ by over half.", "The remaining notes are on the crystal's structure and ground state.", "The gap in r²SCAN is typically 20 to 30% too narrow, by our tests."], "caution": "The crystal's structure or ground state is in some doubt; see the notes after the results.", "structure": {"cell": {"a": 6.742, "b": 8.904, "c": 7.248, "beta": 114.75}, "sites": [["Na", "4e", 0, 0.3331, 0.25], ["Ge", "4e", 0, 0.686, 0.25], ["Sb", "4a", 0, 0, 0], ["O", "4e", 0, 0.0785, 0.25], ["O", "8f", 0.1097, 0.2023, 0.6161], ["O", "8f", 0.192, 0.4368, 0.9213]], "relaxed_in": "r²SCAN", "starting_structure": "a measured one from the Crystallography Open Database"}, "values": {"sites": {"Na": {"Vzz_1e21_V_per_m2": 1.69, "asymmetry": 0.29, "isotope": "23Na", "quadrupole_coupling_size_MHz": 4.26, "highest_NQR_line_MHz": 2.16}, "Ge": {"Vzz_1e21_V_per_m2": -2.4, "asymmetry": 0.37, "isotope": "73Ge", "quadrupole_coupling_size_MHz": 11.4, "highest_NQR_line_MHz": 1.88}, "Sb": {"Vzz_1e21_V_per_m2": -7.53, "asymmetry": 0.56, "Vzz_axis": "at 13° to its shortest bond (to O)", "isotope": "121Sb", "quadrupole_coupling_size_MHz": 98.8, "highest_NQR_line_MHz": 28.1}, "O1": {"Vzz_1e21_V_per_m2": 13.2, "asymmetry": 0.48, "isotope": "17O", "quadrupole_coupling_size_MHz": 8.16, "highest_NQR_line_MHz": 2.35}, "O2": {"Vzz_1e21_V_per_m2": 11.3, "asymmetry": 0.54, "isotope": "17O", "quadrupole_coupling_size_MHz": 6.97, "highest_NQR_line_MHz": 1.99}, "O3": {"Vzz_1e21_V_per_m2": 12.2, "asymmetry": 0.38, "isotope": "17O", "quadrupole_coupling_size_MHz": 7.54, "highest_NQR_line_MHz": 2.2}}}, "ground_state": {"method": "r²SCAN", "program": "dft", "energy_above_hull_meV_per_atom": 0, "magnetic_order": "none"}, "notes_on_the_results": {"notes": ["By Löwdin's projections, Sb's p orbital along the axis of Vzz holds 0.58 electrons, and the two across it 0.58 each on average. These counts move charge from anions to cations, so they compare only between sites with like neighbours, and to about 0.03 electron. In our tests an imbalance of under 0.2 electron followed the gradient poorly.", "The remaining notes are on the crystal's structure and ground state.", "Learned potentials relaxed some other structures of this formula and put them higher, and DFT didn't calculate them, so one may still be lower."]}, "run_times": {"this_property": ["r²SCAN single point with electric field gradients (16 atoms, 245 k-points): 8 s on 16 vCPUs (AMD EPYC).", "r²SCAN single point (16 atoms, 245 k-points): 19 s on 16 vCPUs (AMD EPYC).", "Together these used 7.2 vCPU-minutes."]}}